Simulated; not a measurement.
{"formula": "SrCaZnSi3", "space_group": "Fmmm", "property": "Bader charges", "method": {"name": "r²SCAN, with Bader's analysis of the density", "program": "our DFT code", "known_error": "In our tests on over 100 crystals, our DFT code's and VASP's mean charges of an element differed by 0.01 e in the median, and by about 0.3 e at most, in perchlorates, where our DFT code's match a calculation with all the electrons."}, "notes": ["Sites are numbered by element in the order of the structure's list, and are given only where an element's atoms differ by 0.05 e or more.", "A Bader charge is not an oxidation state: in a salt it's usually smaller, and in an alloy it also counts how the atoms share the space.", "Our own script averages the atoms' charges, and gives any maximum of the density on a bond between two like atoms of a non-metal or metalloid to those atoms.", "Electrons between the atoms, as in an electride, count as an atom's unless the density has a maximum there."], "values": {"mean_charges_e": {"Sr": 1.32, "Ca": 1.39, "Zn": -0.35, "Si": -0.79}, "charges_of_unlike_sites_e": {"Si1": -0.83, "Si2": -0.77}, "mean_basin_volumes_Å3": {"Sr": 19.0, "Ca": 14.8, "Zn": 20.6, "Si": 25.7}}, "structure": {"cell": {"a": 8.182, "b": 9.069, "c": 14.193}, "sites": [["Sr", "8f", 0.25, 0.25, 0.25], ["Ca", "8h", 0, 0.2433, 0], ["Zn", "8i", 0, 0, 0.3347], ["Si", "8i", 0, 0, 0.1644], ["Si", "16n", 0.249, 0, 0.4179]], "relaxed_in": "r²SCAN", "starting_structure": "a calculated one, made by putting other elements into a structure from the Materials Project or the Crystallography Open Database and relaxing it with the learned potential PET-OMat"}, "ground_state": {"method": "r²SCAN", "program": "our DFT code", "energy_above_hull_meV_per_atom": 10, "magnetic_order": "none"}, "notes_on_the_results": {"notes": ["The remaining notes are on the crystal's structure and ground state.", "The crystal's relaxation began in space group C2/m with 12 atoms in the primitive cell, and ended within 0.03 Å of the higher symmetry of space group Fmmm."]}, "run_times": {"this_property": ["Our DFT code, r²SCAN single point with Bader charges (12 atoms, 360 k-points): 17 s on 16 vCPUs (AMD EPYC)."]}}